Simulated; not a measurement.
{"formula": "LaAl3Si2", "space_group": "P6/mmm", "property": "relaxed structure and formation energy", "method": {"name": "r²SCAN", "program": "dft", "known_error": "On alloys and other crystals with few anions or none in our tests, it missed measured formation enthalpies by 0.05 eV per atom and volumes by 1.5% on average. Its competing phases and elements may have used any of our builds. Put on one zero, their energies agreed within 0.13 meV per atom in nine of ten, but about one magnetic run in fifty ended in another state."}, "notes": ["A learned potential took the relaxation's first steps, and DFT finished it. No distortion of lower symmetry was looked for, except any that an order of spins or orbitals brings, so the crystal may be unstable against one.", "The hull is built from a list of measured and predicted phases of these elements, in the same method. Most of those were relaxed by a learned potential and then loosely by DFT, which in a few left the potential's cell as it was.", "The states at the Fermi level are averaged over about 0.1 eV.", "The formation energy is relative to double hcp La, fcc Al and diamond Si.", "Our list of phases has no other structure of this formula, so none was compared."], "structure": {"cell": {"a": 5.697, "c": 4.02}, "sites": [["La", "1a", 0, 0, 0], ["Al", "3g", 0.5, 0, 0.5], ["Si", "2c", "1/3", "2/3", 0]], "relaxed_in": "r²SCAN", "before_relaxation": {"source": "a calculated one from the Alexandria database", "space_group": "P6/mmm", "cell": {"a": 5.699, "c": 4.055}, "sites": [["La", "1a", 0, 0, 0], ["Al", "3g", 0.5, 0, 0.5], ["Si", "2c", "1/3", "2/3", 0]]}}, "values": {"formation_energy_eV_per_atom": -0.261, "energy_above_hull_meV_per_atom": 122, "cohesive_energy_eV_per_atom": 4.27, "band_gap_eV": 0.0, "states_at_fermi_level_per_eV_per_atom": 0.47, "unenhanced_sommerfeld_coefficient_mJ_per_K2_per_mol_of_atoms": 1.12, "density_g_per_cm3": 4.06, "volume_Å3_per_atom": 18.83, "magnetic_order": "none", "dimensions_of_bonding": 3, "is_polar": false, "nearest_neighbours_Å": {"Al–Si": 2.6, "La–Si": 3.29}, "neighbours": {"La": "6 Si at 3.29 Å, 12 Al at 3.49 Å and 2 La at 4.02 Å", "Al": "4 Si at 2.60 Å, 4 Al at 2.85 Å and 4 La at 3.49 Å", "Si": "6 Al at 2.60 Å, 3 La at 3.29 Å and 3 Si at 3.29 Å"}, "lowest_mixture_of_other_formulas": [{"formula": "LaAl2Si2", "space_group": "P-3m1", "share_of_atoms": 0.833, "formation_energy_eV_per_atom": -0.459, "structure_is_from": "the Materials Project"}, {"formula": "Al", "share_of_atoms": 0.167}], "energy_above_that_mixture_meV_per_atom": 122}, "notes_on_the_results": {"notes": ["No lower state came from starting with parallel or opposed spins."]}, "run_times": {"relaxation_and_ground_state": ["The learned potential PET-MAD, first guess at the structure, which DFT may not use (6 atoms): 8 s on 4 vCPUs (Intel Xeon).", "r²SCAN single point, 9 runs: from 4 s (6 atoms, 96 k-points, spin-polarised) to 9 s (12 atoms, 162 k-points, spin-polarised, light settings) on 4 vCPUs, summing to 55 s.", "r²SCAN relaxation (6 atoms, 490 k-points, 8 steps): 7 s on 4 vCPUs (AMD EPYC).", "r²SCAN relaxation (6 atoms, 972 k-points, 4 steps): 7 s on 16 vCPUs (Intel Xeon).", "r²SCAN single point with band energies (6 atoms, 490 k-points, bands at 171 k-points): 5 s on 4 vCPUs (AMD EPYC).", "Together these used 6.9 vCPU-minutes."]}}